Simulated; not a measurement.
{"formula": "AgP15", "space_group": "P-1", "property": "spin–orbit splittings at the band edges", "method": {"name": "r²SCAN with spin–orbit coupling", "program": "dft", "known_error": "In our tests on 11 semiconductors with no atom heavier than tellurium, r²SCAN's split-off energies were typically 5% under the measured ones (in Carrier and Wei, arXiv:cond-mat/0403409), while its gaps are usually too narrow, and its spin splittings have had only one test against measurement (Sakano et al., arXiv:1205.3005)."}, "notes": ["The bands, and so the gap, were made self-consistent with spin–orbit coupling, with no atom moved.", "The crystal has an inversion, which with time reversal keeps every level twofold, so no band's spins are split.", "Coordinates of k are in the reciprocal axes of the conventional cell.", "The remaining notes are on the crystal's structure and ground state.", "A crystal with this formula and space group has been made, but this one began from another, predicted structure, and needn't have the same arrangement of atoms.", "The gap in r²SCAN+rVV10 is typically 20 to 30% too narrow, by our tests."], "caution": "The crystal's structure or ground state is in some doubt; see the notes after the results.", "values": {"r²SCAN_gap_without_the_coupling_eV": 1.18, "r²SCAN_gap_with_the_coupling_eV": 1.18, "valence_top_at": "near k = (0.01, 0.35, 0.34)", "conduction_bottom_at": "zone-boundary point k = (0.5, −0.5, 0)", "valence_spin_splitting_meV": 0, "valence_spin_splitting_coefficient_α_eV_Å": 0, "conduction_spin_splitting_meV": 0, "conduction_spin_splitting_coefficient_α_eV_Å": 0}, "structure": {"cell": {"a": 6.986, "b": 8.995, "c": 11.191, "alpha": 100.17, "beta": 99.13, "gamma": 106.04}, "sites": [["Ag", "2i", 0.1679, 0.2753, 0.5007], ["P", "2i", 0.0568, 0.4526, 0.2276], ["P", "2i", 0.0398, 0.8372, 0.3475], ["P", "2i", 0.1099, 0.2362, 0.8539], ["P", "2i", 0.1206, 0.6518, 0.6434], ["P", "2i", 0.1682, 0.8271, 0.0722], ["P", "2i", 0.1813, 0.4949, 0.9027], ["P", "2i", 0.1966, 0.0772, 0.1479], ["P", "2i", 0.2447, 0.6856, 0.3464], ["P", "2i", 0.2684, 0.0797, 0.3506], ["P", "2i", 0.2797, 0.8824, 0.7757], ["P", "2i", 0.3668, 0.5487, 0.6286], ["P", "2i", 0.4112, 0.7758, 0.2101], ["P", "2i", 0.4591, 0.5674, 0.8263], ["P", "2i", 0.4489, -0.0021, 0.651], ["P", "2i", 0.4857, 0.1769, 0.095]], "relaxed_in": "r²SCAN+rVV10", "starting_structure": "a calculated one from the Alexandria database"}, "ground_state": {"method": "r²SCAN+rVV10", "program": "dft", "energy_above_hull_meV_per_atom": 6, "magnetic_order": "none"}, "notes_on_the_results": {"notes": ["Without the coupling, neither edge is a threefold level that lies clear of the other bands, so no split-off energy is given.", "The remaining notes are on the crystal's structure and ground state.", "The crystal's relaxation moved far from the starting structure."]}, "run_times": {"this_property": ["r²SCAN single point, 2 runs (32 atoms): 8 s (18 k-points) and 25 s (72 k-points) on 16 vCPUs (AMD EPYC).", "r²SCAN single point with band energies, 5 runs (32 atoms, 18 k-points): from 7 s (bands at 15 k-points) to 28 s (bands at 78 k-points) on 16 vCPUs (AMD EPYC), summing to 82 s.", "r²SCAN+SOC single point with band energies (32 atoms, 18 k-points, with a search for the band edges over many further k-points): 26 s on 16 vCPUs (AMD EPYC).", "Together these used 38 vCPU-minutes."]}}